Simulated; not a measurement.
{"formula": "Yb4Os7Ge6", "space_group": "Im-3m", "property": "electric field gradients and quadrupole couplings", "method": {"name": "r²SCAN", "program": "dft", "known_error": "These runs use the DFT code's usual PAW data, as the ground state did."}, "notes": ["The gradients are for atoms at rest. Vzz is the tensor's principal value of largest size. A coupling is the size of eQVzz/h, for the isotope's tabulated quadrupole moment Q (Stone, IAEA, INDC(NDS)-0833, 2021). A site's number counts its element's sites in the structure's order.", "Spin–orbit coupling is left out, which can move the gradients at and beside Yb and Os. In our tests it moved some heavy elements' by next to nothing, and Bi's in Bi₂Se₃ by over half.", "The remaining notes are on the crystal's structure and ground state.", "r²SCAN binds trivalent Yb too weakly, by about 0.6 eV for each Yb atom beyond its usual error, and divalent YbCl₂ by 0.4, in our tests against measurement. It also puts Yb's filled 4f levels too high, which narrows the gap of a compound of divalent Yb or closes it.", "r²SCAN can give a metal moments that are too large, or that the real one lacks, and can choose the wrong order."], "caution": "Some of these results are doubtful; see the notes after them.", "values": {"sites": {"Yb": {"Vzz_1e21_V_per_m2": null}, "Os1": {"Vzz_1e21_V_per_m2": -0.08, "asymmetry": 0.0, "Vzz_axis": "along ⟨100⟩ (towards a neighbouring Ge)", "isotope": "189Os", "quadrupole_coupling_size_MHz": 1.68, "highest_NQR_line_MHz": 0.839}, "Os2": {"Vzz_1e21_V_per_m2": -6.82, "asymmetry": 0.0, "Vzz_axis": "along ⟨100⟩", "isotope": "189Os", "quadrupole_coupling_size_MHz": 142, "highest_NQR_line_MHz": 70.9}, "Ge": {"Vzz_1e21_V_per_m2": -0.85, "asymmetry": 0.15, "isotope": "73Ge", "quadrupole_coupling_size_MHz": 4.01, "highest_NQR_line_MHz": 0.667}}}, "structure": {"cell": {"a": 8.271}, "sites": [["Yb", "8c", 0.25, 0.25, 0.25], ["Os", "2a", 0, 0, 0], ["Os", "12d", 0.25, 0, 0.5], ["Ge", "12e", 0.3097, 0, 0]], "relaxed_in": "r²SCAN", "starting_structure": "a calculated one from the Materials Project"}, "ground_state": {"method": "r²SCAN", "program": "dft", "energy_above_hull_meV_per_atom": 71, "magnetic_order": "antiferromagnetic"}, "notes_on_the_results": {"notes": ["In 10²¹ V/m², Vzz comes out as +6.49 (asymmetry 0.61) at Yb. That isn't given as a value, since the f shell may be partly filled, and this calculation can't be relied on for which of its orbitals are filled.", "By Löwdin's projections in the DFT code, Os1's d orbitals hold 7.17 electrons, and dxy + dx²−y² − (dxz + dyz)/2 − dz² is 0.00, with z along the axis of Vzz; Os2's d orbitals hold 7.04 electrons, and dxy + dx²−y² − (dxz + dyz)/2 − dz² is +0.23, with z along the axis of Vzz. These counts move charge from anions to cations, so they compare only between sites with like neighbours, and to about 0.03 electron. A positive imbalance makes Vzz more positive, but uneven p orbitals, which aren't counted, often outweigh it.", "The structure's symmetry would allow no gradient at Os1, but the magnetic order, or a distortion too slight to be shown, breaks that symmetry.", "At Ge, a coarser mesh of k-points may change the gradient by up to a quarter, or by 0.04 × 10²¹ V/m² where it is small.", "We haven't compared a gradient at Os1 and Os2 with measurement, so the known error doesn't cover it.", "The gradients are those of the magnetic state, whose order, uneven filling of the orbitals or slight distortion can give a site a gradient or an asymmetry that the structure's symmetry forbids. Where it makes a site's atoms differ, the largest is given. Vzz runs from −0.85 to −0.75 at Ge. An NQR line leaves out the hyperfine field of that order, which would split it.", "The remaining notes are on the crystal's structure and ground state.", "Spin–orbit coupling takes the ground state's density of states at the Fermi level from 0.77 to 1.12 per eV per atom. So large a change may come from a sharp peak, and is then unreliable."]}, "run_times": {"this_property": ["r²SCAN single point with electric field gradients (34 atoms, 256 k-points, spin-polarised): 4.3 min on 16 vCPUs (Intel Xeon).", "r²SCAN single point with electric field gradients on a coarser k-mesh as a check (34 atoms, 5×5×5 k-mesh, spin-polarised): 12 min on 4 vCPUs (Intel Xeon).", "r²SCAN single point (34 atoms, 256 k-points, spin-polarised): 2.8 min on 16 vCPUs (AMD EPYC).", "Together these used 2.7 vCPU-hours."]}}